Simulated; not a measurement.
{"formula": "SrNiRhSn2", "space_group": "P4/nmm", "property": "Bader charges", "method": {"name": "r²SCAN, with Bader's analysis of the density", "program": "our DFT code", "known_error": "In our tests on over 100 crystals, our DFT code's and VASP's mean charges of an element differed by 0.01 e in the median, and by about 0.3 e at most, in perchlorates, where our DFT code's match a calculation with all the electrons."}, "notes": ["Sites are numbered by element in the order of the structure's list, and are given only where an element's atoms differ by 0.05 e or more.", "A Bader charge is not an oxidation state: in a salt it's usually smaller, and in an alloy it also counts how the atoms share the space.", "Our own script averages the atoms' charges, and gives any maximum of the density on a bond between two like atoms of a non-metal or metalloid to those atoms.", "Electrons between the atoms, as in an electride, count as an atom's unless the density has a maximum there.", "The values leave out spin–orbit coupling."], "structure": {"origin_choice": 2, "cell": {"a": 4.472, "c": 10.631}, "sites": [["Sr", "2c", 0.25, 0.25, 0.2476], ["Ni", "2c", 0.25, 0.25, 0.6248], ["Rh", "2a", 0.75, 0.25, 0], ["Sn", "2b", 0.75, 0.25, 0.5], ["Sn", "2c", 0.25, 0.25, 0.8691]], "relaxed_in": "r²SCAN", "starting_structure": "a calculated one from the Open Quantum Materials Database"}, "values": {"mean_charges_e": {"Sr": 1.39, "Ni": -0.65, "Rh": -0.78, "Sn": 0.02}, "charges_of_unlike_sites_e": {"Sn1": -0.07, "Sn2": 0.11}, "mean_basin_volumes_Å3": {"Sr": 18.6, "Ni": 18.4, "Rh": 22.1, "Sn": 23.6}}, "ground_state": {"method": "r²SCAN", "program": "our DFT code", "energy_above_hull_meV_per_atom": 0, "magnetic_order": "none"}, "run_times": {"this_property": ["Our DFT code, r²SCAN single point with Bader charges (10 atoms, 432 k-points): 30 s on 4 vCPUs (AMD EPYC)."]}}